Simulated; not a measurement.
{"formula": "CaAuIn2", "space_group": "Cmcm", "property": "phonon-limited electrical resistivity", "method": {"name": "Harmonic phonons and their coupling to the electrons by linear response in r²SCAN, without spin–orbit coupling, and then the Boltzmann equation, whose result our own script scales to the converged plasma energy", "program": "dft", "known_error": "In our tests it gave 0.35 to 1.6 times the measured resistivities of 37 compounds, and typically 0.85 times."}, "notes": ["The mesh of phonons stands for a supercell 13 Å wide. The electrons' smearing of 0.4 eV, with which the phonons were calculated, can hide a weak charge-density wave. For the sums over the Fermi surface, the phonons and their coupling were interpolated onto a much denser mesh.", "The resistivity that is given without an axis is the inverse of the conductivity's mean over directions, the mean free path is a mean too, and the plasma energy a root mean square.", "Spin–orbit coupling is left out, which may matter with Au.", "In our tests on 20 superconductors, λ in r²SCAN was typically 1.5 times the value inferred from experiment."], "caution": "Some of these results are doubtful; see the notes after them.", "values": {"resistivity_300K_microohm_cm": 15, "resistivity_by_axis_300K_microohm_cm": {"a": 13, "b": 19, "c": 14}, "resistivity_rise_300K_percent_per_K": 0.35, "resistivity_77K_microohm_cm": 3.1, "resistivity_of_8nm_wire_along_best_of_three_axes_300K_microohm_cm": 34, "current_weighted_mean_free_path_300K_nm": 15, "drude_lifetime_300K_fs": 15, "electronic_thermal_conductivity_by_wiedemann_franz_300K_W_per_m_K": 48, "plasma_energy_eV": 4.6, "plasma_energy_by_axis_eV": {"a": 5.0, "b": 4.1, "c": 4.5}, "root_mean_square_fermi_speed_1e6_m_per_s": 0.82, "states_of_both_spins_at_fermi_level_per_eV_per_atom": 0.28, "electron_phonon_coupling_lambda": 0.28, "transport_electron_phonon_coupling": 0.27, "phonon_energy_below_which_half_of_the_transport_coupling_lies_meV": 10, "phonon_energy_below_which_half_of_the_resistivity_at_77K_lies_meV": 8.6}, "measured": ["Measured: resistivity 25 μΩ cm (295 K)."], "structure": {"cell": {"a": 4.581, "b": 10.864, "c": 7.6}, "sites": [["Ca", "4c", 0, 0.0749, 0.25], ["Au", "4c", 0, 0.7888, 0.25], ["In", "8f", 0, 0.3645, 0.0509]], "relaxed_in": "r²SCAN", "starting_structure": "a measured one from the Crystallography Open Database"}, "ground_state": {"method": "r²SCAN", "program": "dft", "energy_above_hull_meV_per_atom": 0, "magnetic_order": "none"}, "notes_on_the_results": {"notes": ["In μΩ cm, the resistivity is 1207 times the transport coupling, λ_tr, over the square of the plasma energy in eV, times 0.98 for how fully 300 K excites the phonons, and times 0.99 for the rest: the current favours the states that scatter least, and the bands change within kT of the Fermi level. The rise with temperature and the value at 77 K are by Ziman's formula, which at 77 K lay 10 to 80% above the full Boltzmann equation in our tests.", "The wire is a square one along a, the best of three directions at right angles, whose walls scatter every electron diffusely. Wires in other directions may differ: in our two tests on cubic metals, they gave up to 7% more in NiAl, and about twice as much in ReO₃.", "The mean free path isn't scaled to the converged plasma energy, and its convergence with the mesh for the Fermi surface wasn't checked. With an eighth of the points on the mesh for the Fermi surface, the resistivity comes out within 1%, and the wire's differs by under 1%. The full mesh's density of states is within 3% of the converged one. The phonons' own mesh wasn't refined. At q = (0, 0, 0.5), q = (0, 1, 0.5) and q = (0.5, 0.5, 0) in the reciprocal axes of the cell that is given, where a distortion would double the primitive cell, the phonons are merely interpolated, so an instability there could be missed."]}, "run_times": {"this_property": ["r²SCAN single point, 2 runs (8 atoms): 8 s (75 k-points) and 12 s (540 k-points) on 4 vCPUs.", "r²SCAN relaxation (8 atoms, 240 k-points, 2 steps): 27 s on 4 vCPUs (Intel Xeon Platinum 8259CL).", "r²SCAN DFPT electron–phonon coupling with its ground state, Boltzmann resistivity and Eliashberg equations (8 atoms, 324 k-points, 12-point q-mesh, 2,592-point fine k- and q-mesh): 87 min on 60 vCPUs (Intel Xeon).", "Together these used 87 vCPU-hours."]}}